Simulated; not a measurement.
{"formula": "CaY2Mg5", "space_group": "I4/mmm", "property": "relaxed structure and formation energy", "method": {"name": "r²SCAN", "program": "dft", "known_error": "On alloys and other crystals with few anions or none in our tests, it missed measured formation enthalpies by 0.05 eV per atom and volumes by 1.5% on average. Its competing phases and elements may have used any of our builds. Put on one zero, their energies agreed within 0.13 meV per atom in nine of ten, but about one magnetic run in fifty ended in another state."}, "notes": ["A learned potential took the relaxation's first steps, and DFT finished it. No distortion of lower symmetry was looked for, except any that an order of spins or orbitals brings, so the crystal may be unstable against one.", "The hull is built from a list of measured and predicted phases of these elements, in the same method. Most of those were relaxed by a learned potential and then loosely by DFT, which in a few left the potential's cell as it was.", "In our tests the cohesive energies of 22 transition metals missed by 0.4 eV per atom on average, and a compound carries its elements' errors in proportion.", "The states at the Fermi level are averaged over about 0.1 eV.", "A label such as Mg1 counts that element's sites, in the structure's order.", "The formation energy is relative to fcc Ca, hcp Y (ferromagnetic in r²SCAN, unlike the real metal; the moments lower that metal by about 40 meV per Y atom) and hcp Mg.", "Our list of phases has no other structure of this formula, so none was compared."], "caution": "Some of these results are doubtful; see the notes after them.", "values": {"formation_energy_eV_per_atom": -0.067, "energy_above_hull_meV_per_atom": 51, "cohesive_energy_eV_per_atom": 2.43, "band_gap_eV": 0.0, "states_at_fermi_level_per_eV_per_atom": 0.68, "unenhanced_sommerfeld_coefficient_mJ_per_K2_per_mol_of_atoms": 1.6, "density_g_per_cm3": 2.61, "volume_Å3_per_atom": 27.04, "magnetic_order": "antiferromagnetic", "kind_of_order_is_decided_in_this_method": false, "net_moment_μB_per_formula_unit": 0.0, "dimensions_of_bonding": 3, "is_polar": false, "nearest_neighbours_Å": {"Ca–Mg": 3.24, "Mg–Mg": 3.24, "Y–Mg": 3.24}, "neighbours": {"Ca": "12 Mg (8 at 3.24 and 4 at 3.75 Å)", "Y": "9 Mg (4 at 3.24, 4 at 3.38 and 1 at 3.73 Å) and 4 Y at 3.76 Å", "Mg1": "8 Mg at 3.24 Å, 2 Y at 3.73 Å and 4 Ca at 3.75 Å", "Mg2": "4 Y (2 at 3.24 and 2 at 3.38 Å), 2 Ca at 3.24 Å and 2 Mg at 3.24 Å"}, "shortest_distances_of_other_pairs_Å": {"Ca–Y": 3.97}, "lowest_mixture_of_other_formulas": [{"formula": "CaMg2", "space_group": "P6_3/mmc", "share_of_atoms": 0.375, "formation_energy_eV_per_atom": -0.131, "structure_is_from": "the Materials Project"}, {"formula": "YMg2", "space_group": "P6_3/mmc", "share_of_atoms": 0.375, "formation_energy_eV_per_atom": -0.108, "structure_is_from": "the Materials Project"}, {"formula": "YMg", "space_group": "Pm-3m", "share_of_atoms": 0.25, "formation_energy_eV_per_atom": -0.112, "structure_is_from": "the Materials Project"}], "energy_above_that_mixture_meV_per_atom": 51}, "structure": {"cell": {"a": 5.303, "c": 15.384}, "sites": [["Ca", "2a", 0, 0, 0], ["Y", "4e", 0, 0, 0.2578], ["Mg", "2b", 0, 0, 0.5], ["Mg", "8g", 0, 0.5, 0.1214]], "relaxed_in": "r²SCAN", "before_relaxation": {"source": "a calculated one from the Alexandria database", "space_group": "I4/mmm", "cell": {"a": 5.338, "c": 15.158}, "sites": [["Ca", "2a", 0, 0, 0], ["Y", "4e", 0, 0, 0.2583], ["Mg", "2b", 0, 0, 0.5], ["Mg", "8g", 0, 0.5, 0.1217]]}}, "notes_on_the_results": {"notes": ["The magnetic order is undecided, since the lowest states are too close to rank with confidence. DFT often gives a metal weak moments that the real one lacks, so this one's may not be real."]}, "run_times": {"relaxation_and_ground_state": ["The learned potential PET-MAD, first guess at the structure, which DFT may not use (8 atoms): 14 s on 4 vCPUs (AMD EPYC).", "r²SCAN single point, 7 runs (8 atoms): from 8 s (243 k-points, light settings) to 28 s (243 k-points, spin-polarised, light settings) on 4 vCPUs (AMD EPYC), summing to 1.9 min.", "r²SCAN single point, 7 runs (16 atoms, spin-polarised): from 8 s (128 k-points, light settings) to 19 s (196 k-points) on 16 vCPUs (AMD EPYC), summing to 93 s.", "r²SCAN relaxation (8 atoms, 200 k-points, spin-polarised, 6 steps): 14 s on 16 vCPUs (AMD EPYC).", "r²SCAN single point with band energies (16 atoms, 196 k-points, bands at 78 k-points, spin-polarised): 33 s on 16 vCPUs (AMD EPYC).", "Together these used 46 vCPU-minutes."]}}